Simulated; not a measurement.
{"material": "amorphous Si₆₀Al₂₇B₁₃ oxide", "family": "silicate glasses and oxynitrides", "design": {"base": "Si", "second": "Al", "second_percent": 27, "third": "B", "third_percent": 13, "fourth": null, "fourth_percent": 0, "nitrogen": 0}, "nominal_atomic_percent": {"Al": 9.64, "B": 4.64, "O": 64.29, "Si": 21.43}, "method": "One cell of this glass, which learned potentials quenched from the melt and DFT then relaxed. One cell's values scatter about the glass's. Springs kept the hot anions from pairing. So fast a quench leaves more disorder than a real glass has, and the composition may really crystallise or unmix. VASP then calculated the cells in r²SCAN+rVV10 at one k-point, without spin. A cell counts as relaxed if no force is over 0.15 eV/Å. A learned potential proposes how the ions follow a strain or a field, and directions in which it slides are pinned. That can leave one cell's modulus a fifth too high. The moduli are Voigt's averages, an upper bound. Neighbours are counted within 1.32 times the cation's usual distance to its three nearest anions, and their means are over the cations. The mean bond length averages each kind of bond's median. The formation energy is from the elements' crystals and molecules, whose runs had their own cutoff and k-meshes, with no correction. The electrons' responses are plain r²SCAN's. The spectrum is of independent electrons on a finer mesh, with the empty bands raised by HSE06's shift. Tauc's line is fitted where α is 30,000 to 200,000 per cm, and no gap is given where it ends well below the cells' lowest transitions. The index is at 633 nm, from ε∞ in a finite field, with that spectrum's dispersion.", "check_against_measurements": {"summary": "Against measurements on dense films and bulk glasses of oxides and oxynitrides, this method's mean error, and its root-mean-square error in a change, were: density 1% low and 5% (45 cases); Young's modulus 18% low and 21% (29 cases); index 1% high and 3% (34 cases); dielectric constant κ 3% low and 37% (76 cases); Tauc gap 13% low and 23% (31 cases, and 1 with no value). Over amorphous materials of all sorts, they were 1% high and 2% for 50 bond lengths, and 1% high and 13% for 53 coordination numbers. No formation energy or thermal conductivity was compared.", "properties": {"density": {"bar": "met", "least_change_taken_as_resolved": "12%"}, "Young's modulus": {"bar": "missed, with an error in a change of 21% (23% among films), against a bar of 11% and 64% for predicting no change", "least_change_taken_as_resolved": "26%"}, "refractive index": {"bar": "missed, with an error in a change of 4.1% among films, against a bar of 3.5% and 19% for predicting no change", "least_change_taken_as_resolved": "7%"}, "dielectric constant κ": {"bar": "missed, with an error in a change of 37% (45% among films), against a bar of 15% and 90% for predicting no change", "least_change_taken_as_resolved": "45%"}, "Tauc gap": {"bar": "missed, with an error in a change of 23%, against a bar of 9% and 39% for predicting no change", "least_change_taken_as_resolved": "26%"}, "mean bond length": {"bar": "missed, with an error in a change of 2.7% among films, against a bar of 2% and 22% for predicting no change", "least_change_taken_as_resolved": "4%"}, "mean coordination number": {"bar": "missed, with an error in a change of 13% (15% among films), against a bar of 10% and 69% for predicting no change", "least_change_taken_as_resolved": "17%"}}}, "atoms_in_the_cell": {"Al": 10, "B": 4, "O": 63, "Si": 21}, "density_g_per_cm3": 2.336, "youngs_modulus_gpa": 79.387, "mean_coordination": 4.0, "mean_bond_length_angstrom": 1.656, "formation_energy_ev_per_atom": -2.97, "bulk_modulus_gpa": 52.879, "shear_modulus_gpa": 31.76, "failures": [], "structure_from_the_learned_potential": {"cubic_cell_side_angstrom": 11.093, "positions_angstrom": {"Al": [[9.671, 6.264, 5.458], [7.743, 8.752, 4.791], [2.884, 5.899, 6.844], [2.569, 10.624, 9.076], [4.237, 3.686, 5.526], [3.558, 8.02, 3.896], [9.435, 3.65, 6.052], [3.028, 8.296, 0.395], [1.881, 9.462, 2.426], [2.885, 2.465, 7.951]], "B": [[3.603, 5.625, 10.696], [5.269, 5.94, 4.763], [9.291, 10.947, 1.439], [9.441, 0.343, 5.463]], "O": [[1.916, 0.221, 10.54], [8.446, 2.674, 0.573], [1.711, 8.228, 3.62], [1.331, 10.39, 7.92], [4.95, 2.984, 4.137], [0.605, 8.93, 5.846], [2.273, 5.221, 10.611], [8.678, 0.549, 2.443], [8.963, 0.167, 0.153], [8.08, 6.107, 2.557], [7.657, 3.561, 2.903], [6.476, 5.319, 4.561], [1.932, 2.138, 1.307], [8.134, 3.054, 7.013], [10.873, 1.896, 10.887], [3.876, 9.479, 4.765], [1.49, 11.066, 2.704], [6.884, 6.098, 9.681], [6.636, 4.491, 0.635], [9.694, 7.621, 1.272], [8.547, 10.465, 4.868], [9.973, 9.318, 7.765], [10.263, 10.037, 1.688], [0.196, 4.538, 9.098], [3.876, 1.051, 2.777], [5.575, 8.328, 9.575], [4.57, 4.774, 10.225], [3.492, 8.847, 2.012], [3.755, 6.816, 8.163], [3.168, 9.031, 9.776], [9.852, 5.246, 6.949], [11.013, 3.215, 5.612], [2.513, 4.117, 5.544], [10.501, 0.157, 6.217], [1.217, 8.614, 0.944], [7.143, 7.761, 0.633], [10.519, 9.064, 10.266], [6.296, 9.041, 5.676], [0.097, 6.54, 4.751], [6.481, 1.258, 8.127], [8.631, 7.557, 5.566], [4.817, 6.836, 3.886], [4.503, 2.669, 7.003], [8.116, 8.426, 9.37], [3.845, 6.806, 0.17], [6.426, 0.83, 3.812], [1.975, 2.662, 9.728], [1.78, 2.216, 3.992], [8.954, 4.783, 4.707], [10.183, 6.895, 8.908], [1.867, 1.895, 6.698], [4.286, 9.316, 7.469], [3.751, 0.87, 8.486], [2.726, 4.275, 8.118], [7.812, 8.669, 3.029], [5.936, 2.177, 1.673], [8.961, 1.539, 4.907], [8.792, 1.853, 9.211], [6.709, 3.551, 9.249], [4.592, 5.397, 5.876], [2.66, 7.116, 5.487], [5.05, 0.239, 6.162], [1.182, 6.269, 7.383]], "Si": [[6.192, 4.745, 10.195], [5.26, 1.791, 3.119], [6.927, 7.652, 10.123], [4.234, 8.226, 8.674], [1.753, 4.295, 9.42], [10.936, 5.76, 8.059], [7.173, 3.191, 1.405], [1.447, 2.851, 5.46], [7.995, 0.652, 3.87], [0.137, 9.962, 6.977], [9.28, 1.672, 10.724], [1.38, 1.657, 10.96], [2.272, 1.363, 2.728], [5.04, 1.168, 7.44], [9.68, 8.412, 9.046], [10.68, 8.776, 0.729], [1.179, 7.643, 5.068], [8.155, 7.584, 1.902], [7.736, 4.991, 3.646], [4.887, 9.715, 5.964], [7.55, 2.479, 8.37]]}}, "structure_relaxed_by_dft": {"cubic_cell_side_angstrom": 11.075, "positions_angstrom": {"Al": [[9.649, 6.241, 5.452], [7.743, 8.747, 4.788], [2.878, 5.882, 6.831], [2.568, 10.604, 9.071], [4.239, 3.68, 5.529], [3.552, 8.014, 3.875], [9.407, 3.627, 6.027], [3.028, 8.285, 0.394], [1.872, 9.448, 2.418], [2.878, 2.459, 7.952]], "B": [[3.6, 5.617, 10.674], [5.259, 5.933, 4.759], [9.284, 10.926, 1.441], [9.437, 0.362, 5.459]], "O": [[1.916, 0.215, 10.534], [8.429, 2.665, 0.571], [1.701, 8.22, 3.611], [1.337, 10.373, 7.912], [4.944, 2.982, 4.136], [0.606, 8.918, 5.836], [2.265, 5.215, 10.59], [8.687, 0.551, 2.45], [8.942, 0.157, 0.152], [8.07, 6.093, 2.552], [7.636, 3.545, 2.9], [6.468, 5.31, 4.559], [1.947, 2.152, 1.306], [8.107, 3.036, 6.989], [10.856, 1.888, 10.887], [3.857, 9.47, 4.753], [1.479, 11.054, 2.684], [6.88, 6.092, 9.662], [6.617, 4.489, 0.637], [9.674, 7.599, 1.253], [8.54, 10.461, 4.874], [9.952, 9.321, 7.744], [10.256, 10.009, 1.683], [0.181, 4.522, 9.084], [3.866, 1.04, 2.788], [5.562, 8.319, 9.555], [4.562, 4.764, 10.192], [3.488, 8.836, 2.012], [3.731, 6.802, 8.155], [3.162, 9.015, 9.763], [9.826, 5.221, 6.934], [10.994, 3.201, 5.617], [2.513, 4.113, 5.54], [10.502, 0.176, 6.204], [1.225, 8.585, 0.936], [7.119, 7.757, 0.637], [10.515, 9.054, 10.238], [6.289, 9.04, 5.652], [0.086, 6.526, 4.735], [6.474, 1.239, 8.125], [8.619, 7.543, 5.56], [4.809, 6.831, 3.88], [4.5, 2.669, 7.005], [8.1, 8.43, 9.358], [3.843, 6.8, 0.167], [6.419, 0.825, 3.811], [1.97, 2.654, 9.709], [1.77, 2.219, 3.983], [8.94, 4.766, 4.695], [10.154, 6.89, 8.882], [1.877, 1.882, 6.685], [4.282, 9.301, 7.45], [3.743, 0.863, 8.484], [2.714, 4.269, 8.099], [7.823, 8.661, 3.028], [5.919, 2.164, 1.665], [8.95, 1.563, 4.902], [8.792, 1.846, 9.189], [6.705, 3.537, 9.239], [4.585, 5.392, 5.878], [2.653, 7.096, 5.474], [5.032, 0.25, 6.146], [1.172, 6.25, 7.368]], "Si": [[6.185, 4.738, 10.173], [5.252, 1.785, 3.119], [6.914, 7.647, 10.106], [4.221, 8.213, 8.657], [1.741, 4.288, 9.402], [10.904, 5.744, 8.044], [7.154, 3.183, 1.397], [1.448, 2.844, 5.455], [7.99, 0.661, 3.867], [0.144, 9.956, 6.962], [9.265, 1.662, 10.706], [1.382, 1.655, 10.949], [2.268, 1.365, 2.723], [5.03, 1.163, 7.437], [9.661, 8.412, 9.024], [10.67, 8.751, 0.719], [1.173, 7.627, 5.055], [8.141, 7.571, 1.896], [7.722, 4.977, 3.638], [4.876, 9.708, 5.945], [7.539, 2.465, 8.357]]}}, "run_times": ["melt and quench on the learned potential PET-MAD-S 1.6, 6 runs (98 atoms): 4,303 to 10,274 s each on 4 vCPUs (AMD EPYC, Intel Xeon).", "r²SCAN+rVV10 relaxation in VASP, 6 runs (98 atoms): 198 to 722 s each on 16 vCPUs (AMD EPYC, Intel Xeon).", "r²SCAN response to a field in VASP, 3 runs (98 atoms): 831 to 1,551 s each on 16 vCPUs (AMD EPYC, Intel Xeon).", "r²SCAN+rVV10 force constants in VASP, 3 runs (98 atoms): 342 to 700 s each on 16 vCPUs (AMD EPYC, Intel Xeon).", "r²SCAN+rVV10 elastic constants in VASP, 5 runs (98 atoms): 583 to 1,071 s each on 16 vCPUs (AMD EPYC, Intel Xeon).", "HSE06 levels in VASP, 3 runs (98 atoms): 135 to 148 s each on 16 vCPUs (AMD EPYC).", "r²SCAN optical spectrum in VASP, 3 runs (98 atoms): 440 to 607 s each on 16 vCPUs (AMD EPYC, Intel Xeon).", "r²SCAN response to a field in VASP (again, by damped steps, as the Born charges had missed their sum rule) (98 atoms): 1,138 s on 16 vCPUs (Intel Xeon)."]}